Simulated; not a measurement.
{"material": "amorphous Ti₀.₆Si₀.₄O₂ on GaN", "family": "amorphous insulators on GaN and silicon carbide", "design": {"channel": "GaN", "host": "Ti", "guest": "Si", "share": 0.4, "nitrogen": 0}, "what": "one periodic stack of amorphous Ti₀.₆Si₀.₄O₂ and GaN(0001), with two interfaces", "formula": "Ga120Ti23H18N120O85Si15", "method": "Quenched from the melt with the learned potential PET-MAD, and partly relaxed in r²SCAN with the channel's inner planes held. The barriers use this stack's line-up, HSE06 edges for the channel, and dielectric-dependent PBE0 edges for the vibrating glass. The channel is two mirrored halves, whose backs are capped with hydrogen and face each other across a gap.", "check_against_measurements": {"summary": "Barriers for holes were compared with 18 photoemission values from three groups, mostly of simple oxides on GaN. A change of insulator within one group's values was 0.63 eV off, against 1.03 eV for predicting no change, but among the metal oxides alone it was hardly better than predicting no change. Barriers for electrons failed the same check (1.6 eV off, no better than no change), and oxynitrides, the interface's own dipole and the other properties are unchecked.", "properties": {"barrier for holes": {"bar": "missed, with an error in a change of 0.63 eV, where 0.5 was allowed and predicting no change gives 1.03", "least_change_taken_as_resolved": "0.65 eV"}}, "failed": {"barrier for electrons": "an error in a change of 1.63 eV, against a bar of 0.50 and 1.60 for predicting no change"}}, "known_limit": "Against 12 measured cases on GaN and SiC, ten of this method's conduction edges were within about 0.8 eV, as often high as low. MgO's was about 3 eV too low, and that of an oxide of Al and Ti 1.5 eV too high. So a change in the barrier for electrons between insulators was no better than predicting none.", "caveats": ["By our own rule, a cell is partly crystallised if its cations' strongest Bragg peak is over half a perfect crystal's. Glassy ones have 0.15 to 0.4 of it, and some lie between.", "The hybrid's gaps of these glasses can miss those of real films by about 2 eV either way. Silica's is 9.9 eV against a measured 8.9 (Afanas'ev and Stesmans, 2000), and MgO's barriers on GaN are 2.3 eV for holes and 0.1 for electrons, against a measured 1.2 and 2.8 (Supardan and colleagues, 2019)."], "against_photoemission": "This very pair wasn't compared. In the check's TiO₂ on GaN, the insulator's conduction edge over the channel's valence edge is 0.53 eV above one group's measured value, and the barrier for holes is 0.34 eV above one group's measured value. This design may miss by another amount.", "quench_ps": 13.8, "partly_crystallised": false, "strongest_bragg_peak_of_the_cations": 0.217, "barriers_ev": {"electrons": 1.355, "holes": 1.61}, "r2scan_gap_at_one_k_point_ev": 2.411, "largest_force_left_ev_angstrom": 0.085, "structure_from_learned_potential": {"lattice_angstrom": [[9.567, 5.524, 0.0], [-9.567, 5.524, 0.0], [0.0, 0.0, 47.327]], "sites_fractional": [["Ga", 0.9969, 0.5028, 0.5934], ["Ga", 0.1619, 0.8337, 0.5927], ["Ga", 0.0009, 0.0009, 0.5925], ["Ga", 0.1646, 0.3335, 0.593], ["Ga", 0.3338, 0.6747, 0.5951], ["Ga", 0.3331, 0.1697, 0.585], ["Ga", 0.499, 0.505, 0.593], ["Ga", 0.6725, 0.844, 0.5955], ["Ga", 0.5021, 0.0046, 0.59], ["Ga", 0.6626, 0.3352, 0.5914], ["Ga", 0.8245, 0.6656, 0.594], ["Ga", 0.8275, 0.1713, 0.5945], ["N", 0.1655, 0.669, 0.5797], ["N", 0.3308, 0.0003, 0.5784], ["N", 0.1653, 0.1672, 0.5777], ["N", 0.3305, 0.5048, 0.581], ["N", 0.5035, 0.8371, 0.5798], ["N", 0.4972, 0.3382, 0.5777], ["N", 0.6643, 0.6743, 0.5796], ["N", 0.8377, 0.0089, 0.5802], ["N", 0.6649, 0.17, 0.5772], ["N", 0.8293, 0.5027, 0.5794], ["N", 0.9943, 0.8299, 0.5796], ["N", 0.9978, 0.3352, 0.5805], ["Ga", 0.1668, 0.6664, 0.5385], ["Ga", 0.3329, 0.9983, 0.5368], ["Ga", 0.1646, 0.1666, 0.5367], ["Ga", 0.3331, 0.5011, 0.539], ["Ga", 0.501, 0.8327, 0.5385], ["Ga", 0.5015, 0.3357, 0.5367], ["Ga", 0.667, 0.6686, 0.5386], ["Ga", 0.8332, 0.0012, 0.5388], ["Ga", 0.6673, 0.1673, 0.5372], ["Ga", 0.8334, 0.5011, 0.5383], ["Ga", 0.9987, 0.8322, 0.5383], ["Ga", 0.9989, 0.3331, 0.5388], ["N", 0.0, 0.5, 0.5244], ["N", 0.1667, 0.8333, 0.5244], ["N", 0.0, 0.0, 0.5244], ["N", 0.1667, 0.3333, 0.5244], ["N", 0.3333, 0.6667, 0.5244], ["N", 0.3333, 0.1667, 0.5244], ["N", 0.5, 0.5, 0.5244], ["N", 0.6667, 0.8333, 0.5244], ["N", 0.5, 0.0, 0.5244], ["N", 0.6667, 0.3333, 0.5244], ["N", 0.8333, 0.6667, 0.5244], ["N", 0.8333, 0.1667, 0.5244], ["Ga", 0.0, 0.5, 0.4831], ["Ga", 0.1667, 0.8333, 0.4831], ["Ga", 0.0, 0.0, 0.4831], ["Ga", 0.1667, 0.3333, 0.4831], ["Ga", 0.3333, 0.6667, 0.4831], ["Ga", 0.3333, 0.1667, 0.4831], ["Ga", 0.5, 0.5, 0.4831], ["Ga", 0.6667, 0.8333, 0.4831], ["Ga", 0.5, 0.0, 0.4831], ["Ga", 0.6667, 0.3333, 0.4831], ["Ga", 0.8333, 0.6667, 0.4831], ["Ga", 0.8333, 0.1667, 0.4831], ["N", 0.1667, 0.6667, 0.4696], ["N", 0.3333, 1.0, 0.4696], ["N", 0.1667, 0.1667, 0.4696], ["N", 0.3333, 0.5, 0.4696], ["N", 0.5, 0.8333, 0.4696], ["N", 0.5, 0.3333, 0.4696], ["N", 0.6667, 0.6667, 0.4696], ["N", 0.8333, 1.0, 0.4696], ["N", 0.6667, 0.1667, 0.4696], ["N", 0.8333, 0.5, 0.4696], ["N", 0.0, 0.8333, 0.4696], ["N", 1.0, 0.3333, 0.4696], ["Ga", 0.1667, 0.6667, 0.4282], ["Ga", 0.3333, 1.0, 0.4282], ["Ga", 0.1667, 0.1667, 0.4282], ["Ga", 0.3333, 0.5, 0.4282], ["Ga", 0.5, 0.8333, 0.4282], ["Ga", 0.5, 0.3333, 0.4282], ["Ga", 0.6667, 0.6667, 0.4282], ["Ga", 0.8333, 1.0, 0.4282], ["Ga", 0.6667, 0.1667, 0.4282], ["Ga", 0.8333, 0.5, 0.4282], ["Ga", 0.0, 0.8333, 0.4282], ["Ga", 1.0, 0.3333, 0.4282], ["N", 0.0, 0.5, 0.4147], ["N", 0.1667, 0.8333, 0.4147], ["N", 0.0, 0.0, 0.4147], ["N", 0.1667, 0.3333, 0.4147], ["N", 0.3333, 0.6667, 0.4147], ["N", 0.3333, 0.1667, 0.4147], ["N", 0.5, 0.5, 0.4147], ["N", 0.6667, 0.8333, 0.4147], ["N", 0.5, 0.0, 0.4147], ["N", 0.6667, 0.3333, 0.4147], ["N", 0.8333, 0.6667, 0.4147], ["N", 0.8333, 0.1667, 0.4147], ["Ga", 0.0, 0.5, 0.3733], ["Ga", 0.1667, 0.8333, 0.3733], ["Ga", 0.0, 0.0, 0.3733], ["Ga", 0.1667, 0.3333, 0.3733], ["Ga", 0.3333, 0.6667, 0.3733], ["Ga", 0.3333, 0.1667, 0.3733], ["Ga", 0.5, 0.5, 0.3733], ["Ga", 0.6667, 0.8333, 0.3733], ["Ga", 0.5, 0.0, 0.3733], ["Ga", 0.6667, 0.3333, 0.3733], ["Ga", 0.8333, 0.6667, 0.3733], ["Ga", 0.8333, 0.1667, 0.3733], ["N", 0.1667, 0.6667, 0.3598], ["N", 0.3333, 1.0, 0.3598], ["N", 0.1667, 0.1667, 0.3598], ["N", 0.3333, 0.5, 0.3598], ["N", 0.5, 0.8333, 0.3598], ["N", 0.5, 0.3333, 0.3598], ["N", 0.6667, 0.6667, 0.3598], ["N", 0.8333, 1.0, 0.3598], ["N", 0.6667, 0.1667, 0.3598], ["N", 0.8333, 0.5, 0.3598], ["N", 0.0, 0.8333, 0.3598], ["N", 1.0, 0.3333, 0.3598], ["H", 0.3333, 1.0, 0.3383], ["H", 0.1667, 0.1667, 0.3383], ["H", 0.3333, 0.5, 0.3383], ["H", 0.5, 0.8333, 0.3383], ["H", 0.6667, 0.6667, 0.3383], ["H", 0.6667, 0.1667, 0.3383], ["H", 0.8333, 0.5, 0.3383], ["H", 0.0, 0.8333, 0.3383], ["H", 1.0, 0.3333, 0.3383], ["Ga", 0.0011, 0.5007, 0.9971], ["Ga", 0.1675, 0.8307, 0.0019], ["Ga", 0.9997, 0.995, 0.0018], ["Ga", 0.1689, 0.3299, 0.001], ["Ga", 0.3324, 0.6607, 0.9993], ["Ga", 0.3321, 0.1625, 0.9995], ["Ga", 0.5015, 0.4977, 0.0013], ["Ga", 0.658, 0.8251, 0.0027], ["Ga", 0.4997, 0.9959, 0.0005], ["Ga", 0.6688, 0.3275, 0.9987], ["Ga", 0.8311, 0.6644, 0.0001], ["Ga", 0.8365, 0.1592, 0.9974], ["N", 0.1666, 0.6628, 0.0131], ["N", 0.336, 0.9992, 0.0143], ["N", 0.1649, 0.1614, 0.0143], ["N", 0.3346, 0.4966, 0.015], ["N", 0.4933, 0.8279, 0.0148], ["N", 0.5011, 0.3287, 0.0123], ["N", 0.6655, 0.6623, 0.015], ["N", 0.831, 0.993, 0.0133], ["N", 0.6718, 0.1622, 0.0127], ["N", 0.8326, 0.4975, 0.0123], ["N", 0.9967, 0.8284, 0.0144], ["N", 0.9987, 0.3304, 0.0114], ["Ga", 0.1668, 0.6655, 0.0544], ["Ga", 0.3341, 0.0003, 0.055], ["Ga", 0.167, 0.1664, 0.0552], ["Ga", 0.3338, 0.5003, 0.0552], ["Ga", 0.4981, 0.8323, 0.0553], ["Ga", 0.5003, 0.3325, 0.0542], ["Ga", 0.6666, 0.6659, 0.0555], ["Ga", 0.8332, 0.9998, 0.0549], ["Ga", 0.6678, 0.1661, 0.0542], ["Ga", 0.8336, 0.4996, 0.054], ["Ga", 0.9992, 0.8325, 0.0553], ["Ga", 0.9994, 0.3332, 0.0537], ["N", 0.0, 0.5, 0.0684], ["N", 0.1667, 0.8333, 0.0684], ["N", 0.0, 0.0, 0.0684], ["N", 0.1667, 0.3333, 0.0684], ["N", 0.3333, 0.6667, 0.0684], ["N", 0.3333, 0.1667, 0.0684], ["N", 0.5, 0.5, 0.0684], ["N", 0.6667, 0.8333, 0.0684], ["N", 0.5, 0.0, 0.0684], ["N", 0.6667, 0.3333, 0.0684], ["N", 0.8333, 0.6667, 0.0684], ["N", 0.8333, 0.1667, 0.0684], ["Ga", 0.0, 0.5, 0.1098], ["Ga", 0.1667, 0.8333, 0.1098], ["Ga", 0.0, 0.0, 0.1098], ["Ga", 0.1667, 0.3333, 0.1098], ["Ga", 0.3333, 0.6667, 0.1098], ["Ga", 0.3333, 0.1667, 0.1098], ["Ga", 0.5, 0.5, 0.1098], ["Ga", 0.6667, 0.8333, 0.1098], ["Ga", 0.5, 0.0, 0.1098], ["Ga", 0.6667, 0.3333, 0.1098], ["Ga", 0.8333, 0.6667, 0.1098], ["Ga", 0.8333, 0.1667, 0.1098], ["N", 0.1667, 0.6667, 0.1233], ["N", 0.3333, 1.0, 0.1233], ["N", 0.1667, 0.1667, 0.1233], ["N", 0.3333, 0.5, 0.1233], ["N", 0.5, 0.8333, 0.1233], ["N", 0.5, 0.3333, 0.1233], ["N", 0.6667, 0.6667, 0.1233], ["N", 0.8333, 1.0, 0.1233], ["N", 0.6667, 0.1667, 0.1233], ["N", 0.8333, 0.5, 0.1233], ["N", 0.0, 0.8333, 0.1233], ["N", 1.0, 0.3333, 0.1233], ["Ga", 0.1667, 0.6667, 0.1646], ["Ga", 0.3333, 1.0, 0.1646], ["Ga", 0.1667, 0.1667, 0.1646], ["Ga", 0.3333, 0.5, 0.1646], ["Ga", 0.5, 0.8333, 0.1646], ["Ga", 0.5, 0.3333, 0.1646], ["Ga", 0.6667, 0.6667, 0.1646], ["Ga", 0.8333, 1.0, 0.1646], ["Ga", 0.6667, 0.1667, 0.1646], ["Ga", 0.8333, 0.5, 0.1646], ["Ga", 0.0, 0.8333, 0.1646], ["Ga", 1.0, 0.3333, 0.1646], ["N", 0.0, 0.5, 0.1782], ["N", 0.1667, 0.8333, 0.1782], ["N", 0.0, 0.0, 0.1782], ["N", 0.1667, 0.3333, 0.1782], ["N", 0.3333, 0.6667, 0.1782], ["N", 0.3333, 0.1667, 0.1782], ["N", 0.5, 0.5, 0.1782], ["N", 0.6667, 0.8333, 0.1782], ["N", 0.5, 0.0, 0.1782], ["N", 0.6667, 0.3333, 0.1782], ["N", 0.8333, 0.6667, 0.1782], ["N", 0.8333, 0.1667, 0.1782], ["Ga", 0.0, 0.5, 0.2195], ["Ga", 0.1667, 0.8333, 0.2195], ["Ga", 0.0, 0.0, 0.2195], ["Ga", 0.1667, 0.3333, 0.2195], ["Ga", 0.3333, 0.6667, 0.2195], ["Ga", 0.3333, 0.1667, 0.2195], ["Ga", 0.5, 0.5, 0.2195], ["Ga", 0.6667, 0.8333, 0.2195], ["Ga", 0.5, 0.0, 0.2195], ["Ga", 0.6667, 0.3333, 0.2195], ["Ga", 0.8333, 0.6667, 0.2195], ["Ga", 0.8333, 0.1667, 0.2195], ["N", 0.1667, 0.6667, 0.233], ["N", 0.3333, 1.0, 0.233], ["N", 0.1667, 0.1667, 0.233], ["N", 0.3333, 0.5, 0.233], ["N", 0.5, 0.8333, 0.233], ["N", 0.5, 0.3333, 0.233], ["N", 0.6667, 0.6667, 0.233], ["N", 0.8333, 1.0, 0.233], ["N", 0.6667, 0.1667, 0.233], ["N", 0.8333, 0.5, 0.233], ["N", 0.0, 0.8333, 0.233], ["N", 1.0, 0.3333, 0.233], ["H", 0.3333, 1.0, 0.2546], ["H", 0.1667, 0.1667, 0.2546], ["H", 0.3333, 0.5, 0.2546], ["H", 0.5, 0.8333, 0.2546], ["H", 0.6667, 0.6667, 0.2546], ["H", 0.6667, 0.1667, 0.2546], ["H", 0.8333, 0.5, 0.2546], ["H", 0.0, 0.8333, 0.2546], ["H", 1.0, 0.3333, 0.2546], ["O", 0.0488, 0.2513, 0.7861], ["O", 0.1843, 0.5151, 0.8016], ["Si", 0.9523, 0.9999, 0.8804], ["Si", 0.6379, 0.1768, 0.6424], ["O", 0.0228, 0.0057, 0.9596], ["O", 0.0032, 0.6875, 0.6709], ["O", 0.9826, 0.8042, 0.8255], ["O", 0.6645, 0.0965, 0.9116], ["O", 0.4093, 0.6944, 0.7015], ["Si", 0.9993, 0.5432, 0.9261], ["O", 0.2639, 0.2372, 0.8052], ["O", 0.99, 0.6823, 0.9176], ["O", 0.1628, 0.9653, 0.9169], ["O", 0.6337, 0.228, 0.8207], ["O", 0.4546, 0.5818, 0.7766], ["Ti", 0.4795, 0.4286, 0.8991], ["O", 0.9987, 0.5213, 0.9596], ["O", 0.6964, 0.9552, 0.6883], ["Ti", 0.1764, 0.0117, 0.7188], ["O", 0.9301, 0.9862, 0.7862], ["Ti", 0.4616, 0.0645, 0.8251], ["O", 0.6692, 0.484, 0.6754], ["Ti", 0.3214, 0.6314, 0.9002], ["O", 0.7682, 0.6966, 0.7809], ["O", 0.5462, 0.3155, 0.9093], ["O", 0.7073, 0.8894, 0.633], ["Ti", 0.004, 0.8447, 0.6579], ["O", 0.6373, 0.7502, 0.7262], ["O", 0.3418, 0.6163, 0.8668], ["O", 0.1801, 0.1648, 0.741], ["O", 0.328, 0.0987, 0.8414], ["O", 0.2952, 0.9728, 0.737], ["O", 0.9944, 0.102, 0.9091], ["Ti", 0.6745, 0.9525, 0.7259], ["O", 0.3883, 0.3598, 0.8659], ["Ti", 0.9587, 0.8168, 0.7893], ["O", 0.3635, 0.9344, 0.683], ["Ti", 0.2214, 0.6035, 0.7093], ["Ti", 0.6779, 0.0364, 0.8742], ["O", 0.1495, 0.8521, 0.9648], ["Si", 0.1715, 0.9916, 0.9502], ["O", 0.1347, 0.5607, 0.9098], ["Ti", 0.3393, 0.8723, 0.648], ["O", 0.163, 0.2846, 0.6297], ["O", 0.6142, 0.276, 0.7237], ["O", 0.8512, 0.4098, 0.9142], ["Si", 0.7892, 0.9461, 0.6624], ["O", 0.2021, 0.2896, 0.6865], ["Si", 0.0716, 0.3604, 0.8119], ["O", 0.0375, 0.9938, 0.6302], ["O", 0.6612, 0.8795, 0.7738], ["O", 0.2107, 0.3364, 0.9636], ["Si", 0.8101, 0.0298, 0.7791], ["O", 0.3455, 0.4738, 0.9173], ["O", 0.0239, 0.7121, 0.7702], ["Si", 0.9158, 0.0391, 0.9392], ["Si", 0.6522, 0.5797, 0.6515], ["Si", 0.5252, 0.6456, 0.7014], ["O", 0.1799, 0.8588, 0.6317], ["Ti", 0.3118, 0.3136, 0.7144], ["O", 0.2702, 0.8692, 0.8178], ["Ti", 0.1007, 0.1576, 0.6568], ["O", 0.7764, 0.8948, 0.9288], ["O", 0.9242, 0.1066, 0.6629], ["O", 0.1503, 0.8233, 0.8726], ["O", 0.2199, 0.4846, 0.7371], ["O", 0.5119, 0.9792, 0.9622], ["Si", 0.9934, 0.6939, 0.736], ["Ti", 0.6278, 0.7048, 0.7655], ["Ti", 0.4909, 0.1051, 0.707], ["O", 0.6708, 0.2989, 0.9605], ["O", 0.5294, 0.9858, 0.851], ["Ti", 0.5993, 0.9278, 0.9381], ["O", 0.3209, 0.7557, 0.7664], ["O", 0.1424, 0.5462, 0.6755], ["O", 0.4858, 0.8089, 0.9126], ["O", 0.774, 0.1754, 0.6311], ["O", 0.9821, 0.5071, 0.6311], ["Ti", 0.288, 0.9023, 0.7751], ["O", 0.3613, 0.1843, 0.705], ["O", 0.8778, 0.4167, 0.6835], ["O", 0.4658, 0.49, 0.7145], ["O", 0.5245, 0.4961, 0.6302], ["O", 0.5496, 0.0027, 0.7287], ["O", 0.1497, 0.9755, 0.7844], ["O", 0.7872, 0.2004, 0.8579], ["O", 0.8586, 0.8525, 0.6732], ["Ti", 0.739, 0.4227, 0.7026], ["O", 0.3035, 0.1316, 0.9614], ["Ti", 0.1299, 0.1402, 0.7797], ["O", 0.1183, 0.6744, 0.723], ["Si", 0.3343, 0.482, 0.952], ["O", 0.1289, 0.3159, 0.8394], ["O", 0.9333, 0.8486, 0.8888], ["Ti", 0.1644, 0.9115, 0.8398], ["O", 0.4947, 0.5145, 0.9614], ["O", 0.8533, 0.1156, 0.9589], ["O", 0.8011, 0.6712, 0.6332], ["O", 0.0148, 0.8479, 0.7273], ["O", 0.8405, 0.5684, 0.7277], ["Si", 0.0578, 0.8221, 0.8994], ["Ti", 0.2414, 0.2387, 0.8439], ["O", 0.598, 0.6671, 0.6713], ["Ti", 0.2906, 0.5829, 0.771], ["O", 0.7735, 0.1018, 0.8046], ["Si", 0.9984, 0.5383, 0.6639], ["O", 0.3486, 0.7283, 0.6324], ["O", 0.6239, 0.3016, 0.6285], ["O", 0.6247, 0.6001, 0.9073], ["O", 0.1301, 0.0051, 0.6795], ["O", 0.317, 0.6133, 0.9614], ["O", 0.7953, 0.6791, 0.9621], ["O", 0.802, 0.9722, 0.8692], ["O", 0.8276, 0.0837, 0.7465], ["O", 0.6065, 0.792, 0.9649], ["Si", 0.7787, 0.2275, 0.8241], ["O", 0.4973, 0.0265, 0.6298], ["Ti", 0.6767, 0.698, 0.9412], ["Ti", 0.6796, 0.2779, 0.9241], ["O", 0.61, 0.1722, 0.676], ["O", 0.9272, 0.3635, 0.8168], ["O", 0.0878, 0.0651, 0.8584], ["O", 0.4495, 0.0405, 0.7856]]}, "structure_after_r2scan": {"lattice_angstrom": [[9.567, 5.524, 0.0], [-9.567, 5.524, 0.0], [0.0, 0.0, 47.327]], "sites_fractional": [["Ga", 0.999, 0.5023, 0.5945], ["Ga", 0.1642, 0.833, 0.5925], ["Ga", 0.0046, 0.0009, 0.5924], ["Ga", 0.1686, 0.3327, 0.5927], ["Ga", 0.3356, 0.6712, 0.5934], ["Ga", 0.3334, 0.1704, 0.5863], ["Ga", 0.5027, 0.5053, 0.5935], ["Ga", 0.6756, 0.8441, 0.5954], ["Ga", 0.5019, 0.0023, 0.5904], ["Ga", 0.6613, 0.3319, 0.5923], ["Ga", 0.8281, 0.6663, 0.5938], ["Ga", 0.8274, 0.1699, 0.5953], ["N", 0.1662, 0.6673, 0.5795], ["N", 0.3322, 0.0009, 0.5788], ["N", 0.1661, 0.1664, 0.5771], ["N", 0.3344, 0.5033, 0.5804], ["N", 0.5059, 0.8369, 0.5796], ["N", 0.4986, 0.3381, 0.5781], ["N", 0.6674, 0.6748, 0.5796], ["N", 0.8406, 0.0095, 0.5804], ["N", 0.6654, 0.1683, 0.5776], ["N", 0.8301, 0.5, 0.5803], ["N", 0.9971, 0.8298, 0.5794], ["N", 0.9997, 0.3342, 0.5814], ["Ga", 0.1664, 0.666, 0.5384], ["Ga", 0.3331, 0.9988, 0.5371], ["Ga", 0.1651, 0.1664, 0.5366], ["Ga", 0.3339, 0.5008, 0.5387], ["Ga", 0.5017, 0.8332, 0.5384], ["Ga", 0.5014, 0.3355, 0.5371], ["Ga", 0.6672, 0.6687, 0.5386], ["Ga", 0.8338, 0.0016, 0.5389], ["Ga", 0.6674, 0.1672, 0.5374], ["Ga", 0.8334, 0.5005, 0.5387], ["Ga", 0.999, 0.8323, 0.5382], ["Ga", 0.9991, 0.333, 0.5392], ["N", 0.0, 0.5, 0.5244], ["N", 0.1667, 0.8333, 0.5244], ["N", 0.0, 0.0, 0.5244], ["N", 0.1667, 0.3333, 0.5244], ["N", 0.3333, 0.6667, 0.5244], ["N", 0.3333, 0.1667, 0.5244], ["N", 0.5, 0.5, 0.5244], ["N", 0.6667, 0.8333, 0.5244], ["N", 0.5, 0.0, 0.5244], ["N", 0.6667, 0.3333, 0.5244], ["N", 0.8333, 0.6667, 0.5244], ["N", 0.8333, 0.1667, 0.5244], ["Ga", 0.0, 0.5, 0.4831], ["Ga", 0.1667, 0.8333, 0.4831], ["Ga", 0.0, 0.0, 0.4831], ["Ga", 0.1667, 0.3333, 0.4831], ["Ga", 0.3333, 0.6667, 0.4831], ["Ga", 0.3333, 0.1667, 0.4831], ["Ga", 0.5, 0.5, 0.4831], ["Ga", 0.6667, 0.8333, 0.4831], ["Ga", 0.5, 0.0, 0.4831], ["Ga", 0.6667, 0.3333, 0.4831], ["Ga", 0.8333, 0.6667, 0.4831], ["Ga", 0.8333, 0.1667, 0.4831], ["N", 0.1667, 0.6667, 0.4696], ["N", 0.3333, 1.0, 0.4696], ["N", 0.1667, 0.1667, 0.4696], ["N", 0.3333, 0.5, 0.4696], ["N", 0.5, 0.8333, 0.4696], ["N", 0.5, 0.3333, 0.4696], ["N", 0.6667, 0.6667, 0.4696], ["N", 0.8333, 1.0, 0.4696], ["N", 0.6667, 0.1667, 0.4696], ["N", 0.8333, 0.5, 0.4696], ["N", 0.0, 0.8333, 0.4696], ["N", 1.0, 0.3333, 0.4696], ["Ga", 0.1667, 0.6667, 0.4282], ["Ga", 0.3333, 1.0, 0.4282], ["Ga", 0.1667, 0.1667, 0.4282], ["Ga", 0.3333, 0.5, 0.4282], ["Ga", 0.5, 0.8333, 0.4282], ["Ga", 0.5, 0.3333, 0.4282], ["Ga", 0.6667, 0.6667, 0.4282], ["Ga", 0.8333, 1.0, 0.4282], ["Ga", 0.6667, 0.1667, 0.4282], ["Ga", 0.8333, 0.5, 0.4282], ["Ga", 0.0, 0.8333, 0.4282], ["Ga", 1.0, 0.3333, 0.4282], ["N", 0.0, 0.5, 0.4147], ["N", 0.1667, 0.8333, 0.4147], ["N", 0.0, 0.0, 0.4147], ["N", 0.1667, 0.3333, 0.4147], ["N", 0.3333, 0.6667, 0.4147], ["N", 0.3333, 0.1667, 0.4147], ["N", 0.5, 0.5, 0.4147], ["N", 0.6667, 0.8333, 0.4147], ["N", 0.5, 0.0, 0.4147], ["N", 0.6667, 0.3333, 0.4147], ["N", 0.8333, 0.6667, 0.4147], ["N", 0.8333, 0.1667, 0.4147], ["Ga", 0.0, 0.5, 0.3733], ["Ga", 0.1667, 0.8333, 0.3733], ["Ga", 0.0, 0.0, 0.3733], ["Ga", 0.1667, 0.3333, 0.3733], ["Ga", 0.3333, 0.6667, 0.3733], ["Ga", 0.3333, 0.1667, 0.3733], ["Ga", 0.5, 0.5, 0.3733], ["Ga", 0.6667, 0.8333, 0.3733], ["Ga", 0.5, 0.0, 0.3733], ["Ga", 0.6667, 0.3333, 0.3733], ["Ga", 0.8333, 0.6667, 0.3733], ["Ga", 0.8333, 0.1667, 0.3733], ["N", 0.1667, 0.6667, 0.3598], ["N", 0.3333, 1.0, 0.3598], ["N", 0.1667, 0.1667, 0.3598], ["N", 0.3333, 0.5, 0.3598], ["N", 0.5, 0.8333, 0.3598], ["N", 0.5, 0.3333, 0.3598], ["N", 0.6667, 0.6667, 0.3598], ["N", 0.8333, 1.0, 0.3598], ["N", 0.6667, 0.1667, 0.3598], ["N", 0.8333, 0.5, 0.3598], ["N", 0.0, 0.8333, 0.3598], ["N", 1.0, 0.3333, 0.3598], ["H", 0.3333, 1.0, 0.3383], ["H", 0.1667, 0.1667, 0.3383], ["H", 0.3333, 0.5, 0.3383], ["H", 0.5, 0.8333, 0.3383], ["H", 0.6667, 0.6667, 0.3383], ["H", 0.6667, 0.1667, 0.3383], ["H", 0.8333, 0.5, 0.3383], ["H", 0.0, 0.8333, 0.3383], ["H", 1.0, 0.3333, 0.3383], ["Ga", 0.0008, 0.5035, 0.9972], ["Ga", 0.1681, 0.8329, 0.0016], ["Ga", 0.0004, 0.9971, 0.002], ["Ga", 0.1698, 0.3322, 0.0007], ["Ga", 0.3323, 0.6627, 0.9995], ["Ga", 0.3333, 0.1649, 0.9998], ["Ga", 0.5021, 0.5, 0.0012], ["Ga", 0.6588, 0.8276, 0.0026], ["Ga", 0.5005, 0.9981, 0.0002], ["Ga", 0.6695, 0.3293, 0.999], ["Ga", 0.8318, 0.6664, 0.0002], ["Ga", 0.8372, 0.1616, 0.9976], ["N", 0.167, 0.665, 0.0131], ["N", 0.337, 0.0011, 0.0142], ["N", 0.1656, 0.1639, 0.0142], ["N", 0.3354, 0.4987, 0.0149], ["N", 0.494, 0.83, 0.0146], ["N", 0.5022, 0.3313, 0.0123], ["N", 0.6659, 0.6647, 0.0148], ["N", 0.8321, 0.9953, 0.0133], ["N", 0.6724, 0.1639, 0.0127], ["N", 0.8327, 0.4993, 0.0125], ["N", 0.9977, 0.8305, 0.0143], ["N", 0.9997, 0.3333, 0.0112], ["Ga", 0.1668, 0.6659, 0.0544], ["Ga", 0.3343, 0.0004, 0.0549], ["Ga", 0.1671, 0.1668, 0.0552], ["Ga", 0.3338, 0.5004, 0.0552], ["Ga", 0.4981, 0.8327, 0.0552], ["Ga", 0.5004, 0.333, 0.0543], ["Ga", 0.6667, 0.6661, 0.0555], ["Ga", 0.8333, 0.0, 0.0549], ["Ga", 0.6678, 0.1662, 0.0542], ["Ga", 0.8335, 0.4999, 0.0541], ["Ga", 0.9993, 0.8326, 0.0553], ["Ga", 0.9996, 0.3337, 0.0536], ["N", 0.0, 0.5, 0.0684], ["N", 0.1667, 0.8333, 0.0684], ["N", 0.0, 0.0, 0.0684], ["N", 0.1667, 0.3333, 0.0684], ["N", 0.3333, 0.6667, 0.0684], ["N", 0.3333, 0.1667, 0.0684], ["N", 0.5, 0.5, 0.0684], ["N", 0.6667, 0.8333, 0.0684], ["N", 0.5, 0.0, 0.0684], ["N", 0.6667, 0.3333, 0.0684], ["N", 0.8333, 0.6667, 0.0684], ["N", 0.8333, 0.1667, 0.0684], ["Ga", 0.0, 0.5, 0.1098], ["Ga", 0.1667, 0.8333, 0.1098], ["Ga", 0.0, 0.0, 0.1098], ["Ga", 0.1667, 0.3333, 0.1098], ["Ga", 0.3333, 0.6667, 0.1098], ["Ga", 0.3333, 0.1667, 0.1098], ["Ga", 0.5, 0.5, 0.1098], ["Ga", 0.6667, 0.8333, 0.1098], ["Ga", 0.5, 0.0, 0.1098], ["Ga", 0.6667, 0.3333, 0.1098], ["Ga", 0.8333, 0.6667, 0.1098], ["Ga", 0.8333, 0.1667, 0.1098], ["N", 0.1667, 0.6667, 0.1233], ["N", 0.3333, 1.0, 0.1233], ["N", 0.1667, 0.1667, 0.1233], ["N", 0.3333, 0.5, 0.1233], ["N", 0.5, 0.8333, 0.1233], ["N", 0.5, 0.3333, 0.1233], ["N", 0.6667, 0.6667, 0.1233], ["N", 0.8333, 1.0, 0.1233], ["N", 0.6667, 0.1667, 0.1233], ["N", 0.8333, 0.5, 0.1233], ["N", 0.0, 0.8333, 0.1233], ["N", 1.0, 0.3333, 0.1233], ["Ga", 0.1667, 0.6667, 0.1646], ["Ga", 0.3333, 1.0, 0.1646], ["Ga", 0.1667, 0.1667, 0.1646], ["Ga", 0.3333, 0.5, 0.1646], ["Ga", 0.5, 0.8333, 0.1646], ["Ga", 0.5, 0.3333, 0.1646], ["Ga", 0.6667, 0.6667, 0.1646], ["Ga", 0.8333, 1.0, 0.1646], ["Ga", 0.6667, 0.1667, 0.1646], ["Ga", 0.8333, 0.5, 0.1646], ["Ga", 0.0, 0.8333, 0.1646], ["Ga", 1.0, 0.3333, 0.1646], ["N", 0.0, 0.5, 0.1782], ["N", 0.1667, 0.8333, 0.1782], ["N", 0.0, 0.0, 0.1782], ["N", 0.1667, 0.3333, 0.1782], ["N", 0.3333, 0.6667, 0.1782], ["N", 0.3333, 0.1667, 0.1782], ["N", 0.5, 0.5, 0.1782], ["N", 0.6667, 0.8333, 0.1782], ["N", 0.5, 0.0, 0.1782], ["N", 0.6667, 0.3333, 0.1782], ["N", 0.8333, 0.6667, 0.1782], ["N", 0.8333, 0.1667, 0.1782], ["Ga", 0.0, 0.5, 0.2195], ["Ga", 0.1667, 0.8333, 0.2195], ["Ga", 0.0, 0.0, 0.2195], ["Ga", 0.1667, 0.3333, 0.2195], ["Ga", 0.3333, 0.6667, 0.2195], ["Ga", 0.3333, 0.1667, 0.2195], ["Ga", 0.5, 0.5, 0.2195], ["Ga", 0.6667, 0.8333, 0.2195], ["Ga", 0.5, 0.0, 0.2195], ["Ga", 0.6667, 0.3333, 0.2195], ["Ga", 0.8333, 0.6667, 0.2195], ["Ga", 0.8333, 0.1667, 0.2195], ["N", 0.1667, 0.6667, 0.233], ["N", 0.3333, 1.0, 0.233], ["N", 0.1667, 0.1667, 0.233], ["N", 0.3333, 0.5, 0.233], ["N", 0.5, 0.8333, 0.233], ["N", 0.5, 0.3333, 0.233], ["N", 0.6667, 0.6667, 0.233], ["N", 0.8333, 1.0, 0.233], ["N", 0.6667, 0.1667, 0.233], ["N", 0.8333, 0.5, 0.233], ["N", 0.0, 0.8333, 0.233], ["N", 1.0, 0.3333, 0.233], ["H", 0.3333, 1.0, 0.2546], ["H", 0.1667, 0.1667, 0.2546], ["H", 0.3333, 0.5, 0.2546], ["H", 0.5, 0.8333, 0.2546], ["H", 0.6667, 0.6667, 0.2546], ["H", 0.6667, 0.1667, 0.2546], ["H", 0.8333, 0.5, 0.2546], ["H", 0.0, 0.8333, 0.2546], ["H", 1.0, 0.3333, 0.2546], ["O", 0.0765, 0.2872, 0.7842], ["O", 0.2064, 0.5516, 0.7997], ["Si", 0.9681, 0.0215, 0.8804], ["Si", 0.6272, 0.1631, 0.6431], ["O", 0.0251, 0.0104, 0.9597], ["O", 0.0046, 0.6885, 0.6716], ["O", 0.016, 0.8504, 0.8264], ["O", 0.6728, 0.1083, 0.9107], ["O", 0.4457, 0.7165, 0.6992], ["Si", 0.9985, 0.5552, 0.9265], ["O", 0.2813, 0.2567, 0.8053], ["O", 0.993, 0.6954, 0.9168], ["O", 0.1691, 0.9779, 0.9171], ["O", 0.6597, 0.2636, 0.821], ["O", 0.4781, 0.6159, 0.7766], ["Ti", 0.4871, 0.4412, 0.8997], ["O", 0.9967, 0.5348, 0.96], ["O", 0.7283, 0.9779, 0.6877], ["Ti", 0.1958, 0.0342, 0.7184], ["O", 0.9546, 0.0207, 0.7855], ["Ti", 0.4866, 0.1019, 0.825], ["O", 0.6871, 0.485, 0.6742], ["Ti", 0.3203, 0.6407, 0.9012], ["O", 0.7913, 0.7297, 0.7835], ["O", 0.547, 0.3221, 0.9098], ["O", 0.7198, 0.8924, 0.6328], ["Ti", 0.0249, 0.8527, 0.6578], ["O", 0.6664, 0.7712, 0.7265], ["O", 0.3394, 0.6334, 0.8675], ["O", 0.2074, 0.195, 0.7397], ["O", 0.3505, 0.1263, 0.8432], ["O", 0.3263, 0.0053, 0.7347], ["O", 0.0021, 0.1146, 0.9101], ["Ti", 0.7007, 0.9731, 0.7253], ["O", 0.4052, 0.3867, 0.8655], ["Ti", 0.9819, 0.8498, 0.7901], ["O", 0.3252, 0.8534, 0.685], ["Ti", 0.2607, 0.6735, 0.7055], ["Ti", 0.7018, 0.0674, 0.8729], ["O", 0.1548, 0.8596, 0.9645], ["Si", 0.1753, 0.9995, 0.9505], ["O", 0.1333, 0.5682, 0.9109], ["Ti", 0.3369, 0.8468, 0.6481], ["O", 0.2004, 0.292, 0.6283], ["O", 0.6447, 0.2978, 0.7251], ["O", 0.8509, 0.4223, 0.9143], ["Si", 0.8105, 0.9604, 0.6608], ["O", 0.2158, 0.2987, 0.6853], ["Si", 0.0965, 0.3967, 0.8098], ["O", 0.0627, 0.0002, 0.6291], ["O", 0.6857, 0.9101, 0.7726], ["O", 0.2118, 0.343, 0.9631], ["Si", 0.8324, 0.0611, 0.7781], ["O", 0.3496, 0.4846, 0.9171], ["O", 0.0346, 0.7357, 0.7715], ["Si", 0.9198, 0.0454, 0.9394], ["Si", 0.6703, 0.5865, 0.6514], ["Si", 0.5543, 0.6633, 0.7019], ["O", 0.1817, 0.8441, 0.6317], ["Ti", 0.3343, 0.3335, 0.7121], ["O", 0.2956, 0.9035, 0.8172], ["Ti", 0.1244, 0.1661, 0.6553], ["O", 0.7834, 0.9016, 0.928], ["O", 0.9466, 0.1203, 0.6577], ["O", 0.1698, 0.8402, 0.8737], ["O", 0.2567, 0.55, 0.7359], ["O", 0.5165, 0.9873, 0.9618], ["Si", 0.0082, 0.7191, 0.7373], ["Ti", 0.6515, 0.7325, 0.7663], ["Ti", 0.5154, 0.1342, 0.7113], ["O", 0.6744, 0.3028, 0.9607], ["O", 0.5545, 0.0178, 0.8495], ["Ti", 0.6041, 0.9372, 0.9376], ["O", 0.3533, 0.8051, 0.7663], ["O", 0.1617, 0.5689, 0.676], ["O", 0.4869, 0.8142, 0.9136], ["O", 0.7682, 0.171, 0.6318], ["O", 0.9885, 0.5039, 0.6325], ["Ti", 0.314, 0.9418, 0.7755], ["O", 0.3865, 0.2076, 0.7032], ["O", 0.8947, 0.4249, 0.686], ["O", 0.4914, 0.5073, 0.7151], ["O", 0.5404, 0.5056, 0.6305], ["O", 0.5682, 0.0141, 0.7279], ["O", 0.1705, 0.004, 0.7805], ["O", 0.8144, 0.2316, 0.8571], ["O", 0.8851, 0.8722, 0.672], ["Ti", 0.7666, 0.4513, 0.7039], ["O", 0.3069, 0.1396, 0.9617], ["Ti", 0.1524, 0.1718, 0.7784], ["O", 0.1266, 0.6944, 0.7242], ["Si", 0.337, 0.4888, 0.9518], ["O", 0.1507, 0.3487, 0.8376], ["O", 0.9495, 0.8681, 0.8865], ["Ti", 0.1928, 0.9385, 0.8418], ["O", 0.4969, 0.5205, 0.9613], ["O", 0.8552, 0.1201, 0.9589], ["O", 0.8169, 0.6779, 0.6329], ["O", 0.0341, 0.8749, 0.728], ["O", 0.852, 0.5986, 0.7286], ["Si", 0.0678, 0.8364, 0.899], ["Ti", 0.2558, 0.2667, 0.8438], ["O", 0.6304, 0.6791, 0.6723], ["Ti", 0.3178, 0.6276, 0.7695], ["O", 0.7957, 0.1335, 0.8036], ["Si", 0.0109, 0.5447, 0.6651], ["O", 0.3493, 0.7105, 0.6311], ["O", 0.6065, 0.2834, 0.6287], ["O", 0.6316, 0.6109, 0.9073], ["O", 0.1571, 0.0169, 0.6789], ["O", 0.32, 0.62, 0.9614], ["O", 0.7987, 0.6836, 0.9621], ["O", 0.8201, 0.9963, 0.8682], ["O", 0.8508, 0.1134, 0.7453], ["O", 0.6136, 0.8022, 0.9646], ["Si", 0.8036, 0.26, 0.8234], ["O", 0.4931, 0.0098, 0.6306], ["Ti", 0.6825, 0.7069, 0.9415], ["Ti", 0.6817, 0.2856, 0.9243], ["O", 0.592, 0.1512, 0.6765], ["O", 0.9502, 0.3954, 0.8153], ["O", 0.1075, 0.0985, 0.8598], ["O", 0.473, 0.0874, 0.7854]]}, "definitions": "The barrier for holes is the channel's valence edge less the insulator's, and that for electrons is the insulator's conduction edge less the channel's. By our own rule, the glass's valence edge passes over one filled level for every 20 anions, which in oxides usually puts it 0.2 to 0.7 eV under the highest, and with nitrogen can put it further. Its conduction edge passes over up to as many empty levels that are spread over fewer than ten atoms.", "run_times": ["r²SCAN and HSE06 on the channel's crystal (4 atoms): 11 s on 16 vCPUs (Intel Xeon).", "melt, quench and vibrations of the glass with PET-MAD, 6 runs (105 atoms): 3,016 to 3,149 s each on 4 vCPUs (AMD EPYC).", "r²SCAN relaxation of the glass in the DFT code, 6 runs (105 atoms): 225 to 812 s each on 16 vCPUs (AMD EPYC, Intel Xeon).", "levels of the glass in the DFT code, once with HSE06 and twice with dielectric-dependent PBE0, 6 runs (105 atoms): 251 to 456 s each on 16 vCPUs (AMD EPYC, Intel Xeon).", "melt and quench of the insulator on the channel with PET-MAD, 10 runs (291 atoms): 1,363 to 3,841 s each on 16 vCPUs (AMD EPYC).", "r²SCAN relaxation of the stack in the DFT code, 10 runs (381 atoms): 324 to 1,009 s each on 16 vCPUs (AMD EPYC, Intel Xeon)."]}